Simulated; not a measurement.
{"formula": "Sc2Co3Pt", "space_group": "P6_3/mmc", "property": "magnetocrystalline anisotropy and orbital moments", "method": {"name": "r²SCAN with spin–orbit coupling, in the projected form, by second variation, summed by tetrahedra, without the spins' canting", "program": "dft", "known_error": "On 20 ferromagnetic metals in our tests, given their measured structures and orders, it had the measured easy direction for 16 and the anisotropy constant within a factor of two for 10, but another order can reverse its sign. r²SCAN has no unique form for spins that can tilt. On 60 random magnets with small cells, in the DFT code but with smearing, older PAW data and coarser k-meshes, the spin–orbit part in its multicollinear form, which we trust less, differed from the projected form's by a median of 21%, and had the other sign for 6."}, "notes": ["The anisotropy field is 2K/M, the magnetic hardness is √(K/μ₀M²), and the bound on the energy product is for a coercivity as large as that field.", "With so heavy an element, second variation can be a third off a self-consistent result.", "The anisotropy is for 0 K, and includes the dipolar energy. We haven't tested the orbital moments against measurements.", "The remaining notes are on the crystal's structure and ground state.", "r²SCAN puts the magnetic metals Cr, Fe and Co too low in energy beside many of their compounds, so one that has been made can seem unstable, most of all where that element is among its competing phases.", "r²SCAN can give a metal moments that are too large, or that the real one lacks, and can choose the wrong order."], "structure": {"cell": {"a": 4.816, "c": 8.771}, "sites": [["Sc", "4f", "1/3", "2/3", 0.0767], ["Co", "6h", 0.8299, 0.6598, 0.25], ["Pt", "2a", 0, 0, 0]], "relaxed_in": "r²SCAN", "starting_structure": "a calculated one from the Alexandria database"}, "values": {"anisotropy_constant_MJ_per_m3": 2.14, "anisotropy_energy_meV_per_magnetic_atom": 0.39, "easy_axis": "c", "direction_is_clear_of_the_k_point_error": true, "anisotropy_field_T": 12, "magnetic_hardness_parameter": 3.57, "bound_on_the_energy_product_kJ_per_m3": 42, "spin_magnetisation_T": 0.46, "orbital_moments_μB": {"spins along c": {"Sc": -0.025, "Co": 0.071, "Pt": 0.023}, "spins along a": {"Sc": -0.016, "Co": 0.071, "Pt": 0.019}}}, "ground_state": {"method": "r²SCAN", "program": "dft", "energy_above_hull_meV_per_atom": 18, "magnetic_order": "ferromagnetic"}, "notes_on_the_results": {"notes": ["Spin–orbit coupling is added to the collinear state by second variation. In r²SCAN the spin moments within atomic spheres are Sc −0.35, Co 1.67, Pt 0.07 μB. The magnetic atoms are taken to be those of Co.", "The easy axis is c. Spins at right angles to it, along a, cost 0.392 meV per magnetic atom more, so K = 2.14 MJ/m³, to within about 0.08 from the k-points and how they are summed.", "In meV per magnetic atom, the energy along a less that along c is made of +0.44 from spin–orbit coupling in second variation with smearing, −0.02 from removing the smearing and −0.02 from the dipolar fields between the atoms (without a sample's shape). Half the change in each element's spin–orbit energy is Sc −0.01, Co −0.04, Pt +0.42. That splits what two elements cause together equally between them, and would add up to the first part if second order were exact.", "Orbital moments are means over a site's atoms, projected on orthogonalised (Löwdin) atomic orbitals, in second variation, and positive where parallel to the atom's spin.", "The dipolar part is summed over the spin density of the run without spin–orbit coupling. It leaves out each atom's field on itself, taking an atom to be all the points that lie nearest to it.", "In its projected form, r²SCAN sees the spin density only along the direction that is being tested, so a tilt of the spins away from that direction has no exchange field. Symmetry lets the spins cant when they lie along some of these directions. The projected form leaves out the energy of that canting, which can exceed the whole anisotropy, and reverse its sign.", "The finest k-mesh has 8,640 points. The directions' energies are summed on it by tetrahedra, which have no smearing but converge more slowly with the k-mesh. The density, the spin and orbital moments and the elements' shares have a Gaussian smearing of 0.1 eV. The PAW data and the cutoff, of 627 eV, are the defaults of the DFT code."]}, "run_times": {"this_property": ["r²SCAN single point (12 atoms, 320 k-points, spin-polarised): 34 s on 4 vCPUs (Intel Xeon).", "NumPy and SciPy, dipolar sum over the spin density: 8 s on 4 vCPUs (Intel Xeon).", "r²SCAN single point with force-theorem magnetic anisotropy, continued from the converged state, 2 runs (12 atoms, 320 k-points, spin-polarised): 4.5 min (2,560-point k-mesh for the non-self-consistent bands) and 10 min (8,640-point k-mesh for the non-self-consistent bands) on 4 vCPUs (Intel Xeon).", "Together these used 62 vCPU-minutes."]}}